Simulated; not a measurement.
{"formula": "Au2NbVS4", "space_group": "P-6m2", "property": "surface energy and work function", "of": {"face": "(1 0 -1 1)", "terminations": ["half a plane of S, with S at 0.58 Å and V at 0.75 Å beneath it as cut", "half a plane of S, with Au at 0.43 Å, S at 0.88 Å and S at 1.40 Å beneath it as cut"]}, "method": {"name": "r²SCAN on a slab", "program": "dft", "known_error": "In our r²SCAN tests on four faces of Fe and Ni, work functions were 0.25 to 1.0 eV too low, and Fe's mean surface energy matched measurement; other magnets' are untested."}, "notes": ["The slab was started in the crystal's magnetic order, and no other was tried at the face.", "The surface stress is rough: in our test on one face of a metal, it went from 0.8 to 1.9 N/m with the mesh and the thickness.", "The moments are sizes, for each element's outermost atoms, however deep those lie. Each is within a sphere whose radius is about 0.4 of its atom's shortest bond, so a change in that bond at the face changes the value by that alone.", "The cut leaves half of one plane on each side, and a face that ends in a whole plane can have very different values.", "The cut breaks 4.9 Nb–S (2.46 to 2.47 Å), 3.9 Nb–Nb (3.31 to 3.32 Å), 3.9 V–S (2.38 Å), 3.9 V–V (3.31 to 3.32 Å) and 1.0 Au–S (2.32 Å) bonds per nm², for the two new faces together.", "The slab's two sides differ, so its energy and stress are their means, and any pair of numbers is in the order of the terminations.", "The slab is bare and stoichiometric. A learned potential (PET-OMat) chose its cut and starting positions, from which r²SCAN relaxed it, with its middle held. A reconstruction may have been missed, and no other thickness was tried.", "The values leave out spin–orbit coupling.", "The remaining notes are on the crystal's structure and ground state.", "r²SCAN can give a metal moments that are too large, or that the real one lacks, and can choose the wrong order."], "caution": "Some of these results are doubtful; see the notes after them.", "values": {"mean_surface_energy_J_per_m2": 1.04, "work_function_eV": [4.68, 5.17], "mean_tensile_surface_stress_averaged_over_directions_N_per_m": -0.2, "outer_atoms_move_out_from_slab_middle_A": [{"S": 0.05}, {"S": 0.22}], "moment_within_spheres_of_topmost_atoms_μB": [{"V": 1.85}, {"V": 1.0}], "their_moment_within_spheres_in_the_crystal_μB": [{"V": 1.03}, {"V": 1.03}]}, "structure": {"cell": {"a": 3.319, "c": 15.202}, "sites": [["Au", "2g", 0, 0, 0.2549], ["Nb", "1c", "1/3", "2/3", 0], ["V", "1f", "2/3", "1/3", 0.5], ["S", "2g", 0, 0, 0.102], ["S", "2g", 0, 0, 0.4072]], "relaxed_in": "r²SCAN", "starting_structure": "a calculated one from the Open Quantum Materials Database", "slab": {"atoms": 64, "thickness_A": 11.3, "surface_cell": {"a": 6.65, "b": 15.56, "gamma": 83.9}}}, "ground_state": {"method": "r²SCAN", "program": "dft", "energy_above_hull_meV_per_atom": 3, "magnetic_order": "antiferromagnetic"}, "notes_on_the_results": {"notes": ["Relaxing forms new Nb–S bonds of 2.39 Å in place of severed ones.", "It moves S atoms by up to 2.2 Å, so the values are of a face that has rearranged, and may no longer end as it was cut.", "Another cut of this face gives 1.01 J/m², as the mean of its two sides.", "The remaining notes are on the crystal's structure and ground state.", "In its magnetic order, a distortion strains the crystal by up to 0.3% and shifts atoms by up to 0.03 Å, which is averaged out in the structure that is given.", "The ground state's bands, in r²SCAN, touch or overlap only slightly, and that functional can close a real gap.", "The ground state leaves out spin–orbit coupling, which would change its few states at the Fermi level."]}, "run_times": {"this_property": ["The learned potential PET-OMat, first guess at the structure, which DFT may not use (16 atoms): 8 s on 4 vCPUs (AMD EPYC).", "The learned potential PET-OMat, screening and relaxations of candidate slabs, 4 runs: from 63 s (at most 96 atoms, 1 face) to 3.6 min (at most 96 atoms, 9 faces) on 16 vCPUs, summing to 8.5 min.", "r²SCAN relaxation in a fixed cell, 6 runs (spin-polarised, cell with vacuum): from 2.2 min (32 atoms, 44 k-points, 5 steps) to 25 min (64 atoms, 18 k-points, 12 steps) on 16 vCPUs (Intel Xeon), summing to 48 min.", "r²SCAN single point, 8 runs (spin-polarised): from 1.9 min (16 atoms, 816 k-points) to 14 min (64 atoms, 36 k-points, cell with vacuum) on 16 vCPUs (Intel Xeon), summing to 43 min.", "r²SCAN single point with band energies (64 atoms, 36 k-points, bands at 17 k-points, spin-polarised, cell with vacuum): 22 min on 16 vCPUs (Intel Xeon).", "Together these used 33 vCPU-hours.", "These runs were for 5 cuts of its faces together."]}}